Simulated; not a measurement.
{"formula": "LiMgHgBi", "space_group": "F-43m", "property": "elastic stiffness", "method": {"name": "r²SCAN, from the stresses under strains of about 1% with the atoms relaxed, at 0 K", "program": "dft", "known_error": "In our tests of r²SCAN on semiconductors and insulators without moments, the bulk modulus was typically 6% from the measured one (167 crystals), and the shear modulus 4%, mostly too high (57). The strained cells have tetrahedra with Blöchl's correction."}, "notes": ["The constants are the independent ones, in Voigt's notation.", "The first three moduli are a polycrystal's, as Hill's means of Reuss's and Voigt's bounds, and they give the sound speeds and the Debye temperature. The hydrostatic bulk modulus is a single crystal's, in the limit of zero pressure. The minimum conductivity is Cahill's estimate of what vibrations alone would carry in the same solid fully disordered, at high temperature, and isn't the crystal's.", "An elastically stable crystal can still have unstable vibrations.", "The values leave out spin–orbit coupling.", "The remaining notes are on the crystal's structure and ground state.", "Without spin–orbit coupling, the gap in r²SCAN of a compound of Pb, Bi or Po can be far wider than the real one, as it is in PbTe and Bi₂Te₃.", "With spin–orbit coupling a gap in r²SCAN is usually too narrow, so it needn't be nearer the real one than the gap without."], "values": {"bulk_modulus_GPa": 40.1, "shear_modulus_GPa": 21.4, "young_modulus_GPa": 54.5, "poisson_ratio": 0.27, "elastically_stable": true, "elastic_constants_GPa": {"C11": 88.7, "C12": 15.9, "C44": 14.8}, "density_g_per_cm3": 8.0, "hydrostatic_bulk_modulus_GPa": 40.1, "bulk_modulus_bounds_GPa": [40.1, 40.1], "shear_modulus_bounds_GPa": [19.4, 23.4], "universal_anisotropy_index": 1.1, "bulk_over_shear_modulus": 1.88, "young_moduli_along_x_y_z_GPa": [83.9, 83.9, 83.9], "linear_compressibilities_along_x_y_z_per_TPa": [8.3, 8.3, 8.3], "longitudinal_sound_speed_km_per_s": 2.93, "transverse_sound_speed_km_per_s": 1.64, "mean_sound_speed_km_per_s": 1.82, "debye_temperature_K": 191, "minimum_lattice_thermal_conductivity_W_per_m_K": 0.43}, "structure": {"cell": {"a": 7.153}, "sites": [["Li", "4a", 0, 0, 0], ["Mg", "4b", 0.5, 0.5, 0.5], ["Hg", "4c", 0.25, 0.25, 0.25], ["Bi", "4d", 0.75, 0.75, 0.75]], "relaxed_in": "r²SCAN", "starting_structure": "a calculated one from the Alexandria database"}, "ground_state": {"method": "r²SCAN", "program": "dft", "energy_above_hull_meV_per_atom": 70, "magnetic_order": "none"}, "run_times": {"this_property": ["r²SCAN relaxation in a fixed cell for the elastic constants, 2 runs (4 atoms, 15×15×15 k-mesh, 3 steps): 27 to 36 s each on 16 vCPUs (Intel Xeon)."]}}